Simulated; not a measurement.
{"formula": "CaGa2O4", "space_group": "Pbcm", "property": "band gap", "method": {"name": "HSE06, without phonons or spin–orbit coupling, but for the values that name the coupling", "program": "dft", "known_error": "In our tests on crystals other than halides to which it gave 4 to 6 eV, HSE06 missed 14 measured band gaps by 0.4 eV on average, nearly always too narrow, and 28 edges of absorption by as much, either way."}, "structure": {"cell": {"a": 3.399, "b": 10.485, "c": 9.242}, "sites": [["Ca", "4d", 0.1665, 0.1495, 0.25], ["Ga", "8e", 0.48, 0.6135, 0.5722], ["O", "4c", 0.2242, 0.25, 0], ["O", "4d", 0.3057, 0.8253, 0.25], ["O", "8e", 0.2948, 0.5476, 0.1039]], "relaxed_in": "r²SCAN", "starting_structure": "a calculated one from the Alexandria database"}, "values": {"band_gap_eV": 4.27, "gap_type": "direct", "valence_top_at": "Γ", "conduction_bottom_at": "Γ", "least_direct_gap_eV": 4.27, "band_gap_with_spin_orbit_eV": 4.27}, "ground_state": {"method": "r²SCAN", "program": "dft", "energy_above_hull_meV_per_atom": 77, "band_gap_eV": 3.22, "magnetic_order": "none"}, "notes_on_the_results": {"notes": ["Spin–orbit coupling doesn't change the gap in r²SCAN on this structure, and so is taken not to change HSE06's.", "The remaining notes are on the crystal's structure and ground state.", "The crystal lies 77 meV per atom above another structure of this formula, a measured one (COD 2002270) in space group Pna2_1."]}, "run_times": {"this_property": ["HSE06 single point with band energies (28 atoms, 24 k-points, bands at 4 k-points): 27 s on 16 vCPUs (AMD EPYC).", "r²SCAN+SOC single point with band energies (28 atoms, 32 k-points, with a search for the band edges over many further k-points): 28 s on 16 vCPUs (AMD EPYC).", "Together these used 15 vCPU-minutes.", "Of these, the runs added for a study of the band edges with spin–orbit coupling (methods run: r²SCAN+SOC) used 7.5 vCPU-minutes.", "A calculation may also rest on runs that weren't added for it."]}}